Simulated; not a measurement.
{"film": "hydrogenated amorphous silicon nitride (SiN:H) with 20% H", "guest": "Zr", "method": "Plane-wave PAW DFT in our DFT code, at Γ, in fixed periodic cells with one added atom of the guest. Many starts were proposed by a learned potential, and r²SCAN found every structure here, with a cutoff of 330 eV, coarse grids and a held total spin. Energies are single points at those structures, with a free spin and the program's search for lower electronic states, in r²SCAN, r²SCAN+rVV10 and PBEsol at 570 eV, and in HSE06 and DD-PBE0 at 510 eV. (The cutoffs are smooth, and the program's warnings quote their upper ends, 10% higher.) Another method may prefer another site, spin or path than r²SCAN's. DD-PBE0 is PBE0 with 1/ε∞ of exact exchange, here 0.28. A full shell with a wide gap was tested for a magnetic state only in r²SCAN. There is no spin–orbit coupling, and no thermal or zero-point term. A cell's highest filled and lowest empty Kohn–Sham levels are given where they lie at the guest, shifted for its images, which can put them outside the gap.", "cells": "The film is modelled by 5 periodic cells, with no surface, which were chosen from 12 for a low energy and a wide gap. Each was built from chosen groups, with no dangling bond, by Wooten, Winer and Weaire's bond switching on our own rough springs, at a chosen 2.5 g/cm³, so its chemistry is assumed, and a deposited film has more defects. The learned potential PET-MAD-S 1.6 then relaxed each, with or without a brief anneal, and kept whichever of 40 or more local disturbances lowered it, and r²SCAN+rVV10 relaxed it to zero stress. This record uses 4 of them. Once relaxed, the fourth has one twofold N.", "check_against_measurements": "We found no measured energy of solution or charge level to check these against. Ten ions' bonds in silica, two silicate glasses and As₂Se₃ were a mean of 3.7% from those in X-ray absorption, and mostly too long, which missed our mark of 3%. The measured ions have compensating charges nearby, which these lack, and six are in a glass of another composition.", "known_errors": "Cells scatter by a median 0.14 eV, and in 10 trials another seed's first search moved the stablest energy by a mean of 0.15 eV (each about 6% of a typical one), and at worst by 0.65 eV. In cells four times as large, 9 energies at charge +1 moved by a mean of 0.02 eV (about 1%), 16 at +2 by 0.10 eV (2%), and 10 at higher charges by 0.25 eV (5%), and at worst by 0.53 eV. About a tenth of charged sites have a potential that is centred away from the guest, and can be further off. VASP's r²SCAN, at the same structures, differed from 21 energies of solution by a mean of 0.04 eV (1.5%). A search twice as hard found a site over 0.1 eV lower for 16 of 81 charges, and ended that much higher for 3. Real films have rarer and deeper sites, and other defects, than a few small cells do, and their density may differ.", "film_alone": {"atoms_in_a_cell": {"Si": 44, "N": 62, "H": 26}, "density_g_per_cm3": 2.55, "r²SCAN_permittivity_at_Γ_as_a_median_of_three_cells": {"static": 6.71, "optical": 3.53}, "gap_at_Γ_eV": {"r²SCAN": 4.3, "r²SCAN+rVV10": 4.19, "PBEsol": 3.71, "HSE06": 5.17, "DD-PBE0": 6.19}, "flaws_summed_over_these_cells": {"N with 4 bonds": 1, "N with 2 bonds": 1}}, "definitions": "An energy of solution is that of moving one atom from its own crystal (hcp Zr, relaxed in each semilocal method on a dense mesh), or from the vacuum, to the lowest site found in a cell. Any electrons go to or from the middle of that method's gap. A real contact sets another Fermi level, and each eV higher adds the charge × 1 eV, so a negative energy needn't mean that the metal dissolves. A charge is the whole cell's, and needn't be the guest's oxidation state. Its images are corrected by Kumagai and Oba's scheme. Charges from 0 to +4 were tried. A learned potential relaxed over 100 starts in a cell, in its voids and its bonds, and at each charge r²SCAN relaxed the lowest few and some others. In cell 4 r²SCAN also started from low sites found there for Ba. The guest replaces no atom, so a slow reaction with the film could end lower. A charge has values only if r²SCAN leaves no loose electron, hole or spin in the film in at least half of the cells, though the film's own bonds may take up or give a pair of electrons. A level under 0 or over the gap lies in a band. Two of the film's atoms count as bonded up to 0.33 Å over their covalent radii's sum, unless both are Si, Ge, B or P and they share two or more N, O or C neighbours. A bond is listed as broken or made only if their distance also changes by over 0.5 Å, and a metal's contacts with metals, Si or Ge aren't listed.", "stablest_charge_at_mid-gap": {"r²SCAN": "0", "r²SCAN+rVV10": "0", "PBEsol": "0", "HSE06": "0", "DD-PBE0": "0"}, "its_mean_energy_of_solution_eV": {"from_its_crystal": {"r²SCAN": -0.93, "r²SCAN+rVV10": -1.12, "PBEsol": -0.64}, "from_the_free_atom": {"r²SCAN": -6.6, "r²SCAN+rVV10": -7.08, "PBEsol": -7.43, "HSE06": -6.29, "DD-PBE0": -6.28}}, "references'_moments_μB": {"the_free_atom": 4.0}, "mean_charge_levels_over_the_valence_edge_eV": {"r²SCAN": {"+4/+2": 0.16, "+2/0": 1.55}, "r²SCAN+rVV10": {"+4/+2": 0.15, "+2/0": 1.54}, "PBEsol": {"+4/+2": 0.08, "+2/0": 1.42}, "HSE06": {"+4/+2": 0.85, "+2/0": 2.25}, "DD-PBE0": {"+4/+2": 1.38, "+2/0": 2.79}}, "methods_agree_on": {"the_stablest_charge": true, "the_sign_from_its_crystal": true, "the_sign_from_the_free_atom": true}, "by_charge": {"0": {"mean_from_its_crystal_eV": {"r²SCAN": -0.93, "r²SCAN+rVV10": -1.12, "PBEsol": -0.64}, "mean_from_the_free_atom_eV": {"r²SCAN": -6.6, "r²SCAN+rVV10": -7.08, "PBEsol": -7.43, "HSE06": -6.29, "DD-PBE0": -6.28}, "r²SCAN_lowest_sites": {"cell 1": {"from_its_crystal_eV": -1.29, "film's_bonds_changed": {"broken": {"Si–N": 1, "N–H": 2}, "made": {"Si–H": 1}}, "neighbours_Å": "H 1.83, N 2.20, N 2.22, N 2.40, N 2.42, N 2.50, N 2.55", "guest's_Bader_charge_e": 2.36, "cell's_moment_μB": 0, "lowest_empty_level": {"over_the_film's_valence_edge_eV": 2.95, "share_on_the_guest": 0.56}, "atoms_within_3.6_Å_of_the_guest_xyz": "H -0.17 -0.29 -1.79; N 1.77 -1.27 -0.29; N -2.09 0.71 -0.20; N -0.32 -2.18 0.95; N -0.05 1.80 1.63; N 1.99 1.51 -0.05; N -0.22 2.25 -1.18; Si 0.71 2.66 0.28; Si 0.94 -2.71 -0.22; Si -1.93 2.33 -0.65; N 1.19 -0.60 2.80; Si -0.18 -1.63 2.63; N -1.58 -0.56 2.73; Si 0.94 1.11 2.98; H 0.13 -3.00 -1.42; H -1.37 -1.41 -2.70; H 1.97 0.73 -2.61; Si 2.94 1.13 -1.59"}, "cell 2": {"from_its_crystal_eV": -0.19, "film's_bonds_changed": {"broken": {"Si–N": 1, "N–H": 2}, "made": {"Si–H": 2}}, "neighbours_Å": "H 1.84, N 2.12, N 2.24, N 2.25, N 2.43, N 2.55, N 2.88, N 2.93", "guest's_Bader_charge_e": 2.39, "cell's_moment_μB": 0, "lowest_empty_level": {"over_the_film's_valence_edge_eV": 3.33, "share_on_the_guest": 0.63}, "atoms_within_3.6_Å_of_the_guest_xyz": "H -0.30 -1.39 -1.16; N 1.05 0.45 1.79; N 0.97 0.57 -1.93; N 0.50 2.19 0.00; N 1.86 -1.54 -0.29; N -2.28 -1.08 0.39; H 2.54 -0.87 -0.63; N -2.37 1.42 0.81; N -2.34 0.26 -1.75; Si 1.20 2.14 1.64; Si 0.96 -2.30 -1.70; Si 1.26 2.22 -1.70; Si -2.75 1.69 -0.89; Si -2.85 -1.32 -1.26; N -1.01 -2.21 2.39; Si -3.05 0.02 1.56; Si 1.98 -0.56 2.83; H -2.16 0.42 -2.74; Si 0.67 -0.13 -3.48; Si -0.66 3.49 0.02"}, "cell 3": {"from_its_crystal_eV": -1.4, "film's_bonds_changed": {"broken": {"Si–N": 3, "N–H": 2}, "made": {"Si–N": 3, "Si–H": 1}}, "neighbours_Å": "H 1.85, N 2.08, H 2.15, N 2.28, N 2.47, N 2.49, N 2.51, N 2.62", "guest's_Bader_charge_e": 2.3, "cell's_moment_μB": 0, "lowest_empty_level": {"over_the_film's_valence_edge_eV": 3.38, "share_on_the_guest": 0.52}, "atoms_within_3.6_Å_of_the_guest_xyz": "H 1.10 0.71 -1.31; N 0.68 1.75 0.88; H -1.35 -0.07 -1.67; N 1.92 -0.74 0.98; N 1.30 -1.50 -1.46; N -1.34 2.01 -0.61; N -0.39 -1.43 2.02; N -2.21 0.36 1.37; Si 0.03 2.92 -0.15; Si 2.64 -1.49 -0.31; N -2.30 -2.07 0.02; H 0.94 -2.43 -1.68; Si 1.38 -1.57 2.33; Si -1.32 -0.12 2.84; Si 1.34 -0.38 -2.82; H 0.14 0.34 -3.14; Si -2.33 2.02 0.86; Si -1.71 1.24 -2.48; Si -1.20 -2.79 1.28; Si -3.33 -0.84 0.75; Si 2.05 2.32 1.69; N -0.22 1.09 3.38; N 1.17 3.07 -1.38"}, "cell 4": {"from_its_crystal_eV": -0.84, "film's_bonds_changed": {"broken": {"Si–N": 1, "N–H": 2}, "made": {"Si–H": 1, "Si–N": 1}}, "neighbours_Å": "H 1.82, N 2.07, N 2.15, N 2.35, N 2.45, N 2.77", "guest's_Bader_charge_e": 2.35, "cell's_moment_μB": 0, "lowest_empty_level": {"over_the_film's_valence_edge_eV": 3.37, "share_on_the_guest": 0.57}, "atoms_within_3.6_Å_of_the_guest_xyz": "H 0.68 0.84 -1.47; N -1.01 -1.39 -1.16; N 0.93 0.24 1.92; N -2.12 0.34 0.94; N -0.36 2.29 0.81; H 2.49 -0.93 0.54; N -2.03 1.31 -1.35; N 2.33 -1.55 -0.27; H -2.83 -0.17 0.40; Si -2.31 -0.38 -1.72; Si 0.03 1.66 2.40; Si -2.06 2.12 0.31; H 0.55 0.05 -2.93; H 2.05 2.04 -1.08; H 2.84 0.44 -1.80"}}}, "+1": {"mean_from_its_crystal_eV": {"r²SCAN": -0.09, "r²SCAN+rVV10": -0.33, "PBEsol": 0.1}, "mean_from_the_free_atom_eV": {"r²SCAN": -5.76, "r²SCAN+rVV10": -6.29, "PBEsol": -6.69, "HSE06": -5.79, "DD-PBE0": -5.82}, "r²SCAN_lowest_sites": {"cell 1": {"from_its_crystal_eV": 0.03, "charge_correction_in_that_eV": 0.31, "film's_bonds_changed": {"broken": {"Si–N": 1, "N–H": 2}, "made": {"Si–H": 1, "N–H": 1}}, "neighbours_Å": "N 2.09, N 2.31, N 2.33, N 2.44, N 2.54, H 2.56, N 2.85, N 2.97", "guest's_Bader_charge_e": 2.0, "cell's_moment_μB": 1.0, "guest's_Hirshfeld_moment_μB": 0.67, "highest_filled_level": {"over_the_film's_valence_edge_eV": 1.43, "share_on_the_guest": 0.56}, "lowest_empty_level": {"over_the_film's_valence_edge_eV": 2.71, "share_on_the_guest": 0.55}, "atoms_within_3.6_Å_of_the_guest_xyz": "N 1.56 -1.21 -0.69; N -0.30 1.90 1.27; N -0.50 -2.18 0.63; N 1.78 1.61 -0.43; N 0.93 -0.50 2.31; H -2.08 0.21 -1.48; N -2.37 0.80 -0.68; Si 0.46 2.74 -0.13; Si 0.70 -2.66 -0.61; Si -0.41 -1.60 2.29; N -0.45 2.31 -1.61; Si 0.71 1.22 2.60; N -1.80 -0.48 2.32; Si 3.23 -1.01 -0.37; H -0.13 -2.91 -1.81; Si 2.92 1.58 0.91; Si -2.15 2.47 -1.10; H 1.71 0.81 -2.97; N 3.38 -0.06 1.08; Si 2.70 1.22 -1.97"}, "cell 2": {"from_its_crystal_eV": 0.35, "charge_correction_in_that_eV": 0.28, "film's_bonds_changed": {"broken": {"N–H": 1}}, "neighbours_Å": "H 1.92, N 2.08, N 2.29, N 2.42, N 2.53, N 2.59, N 2.95", "guest's_Bader_charge_e": 2.04, "cell's_moment_μB": 1.0, "guest's_Hirshfeld_moment_μB": 0.62, "highest_filled_level": {"over_the_film's_valence_edge_eV": 1.48, "share_on_the_guest": 0.53}, "lowest_empty_level": {"over_the_film's_valence_edge_eV": 3.06, "share_on_the_guest": 0.49}, "atoms_within_3.6_Å_of_the_guest_xyz": "H 1.30 -0.10 -1.41; N -1.12 -1.75 -0.01; N 1.37 1.61 0.89; N -1.85 0.54 -1.47; H 2.06 1.45 0.13; N 1.20 -1.82 1.28; N -0.65 0.40 2.47; H -2.57 0.19 -0.83; H 0.78 0.80 -2.67; Si -0.43 -2.60 1.31; N -0.15 2.75 -1.04; H 0.16 0.95 2.79; Si -1.81 2.25 -1.09; Si 0.42 3.03 0.53; H 2.72 -1.02 -1.13; Si -1.65 1.84 2.05; N -2.51 2.06 0.56; Si -1.93 -2.59 -1.27; Si 2.12 -2.75 0.07; H 1.18 -3.17 -0.98"}, "cell 3": {"from_its_crystal_eV": -0.64, "charge_correction_in_that_eV": 0.27, "film's_bonds_changed": {"broken": {"Si–N": 4, "N–H": 2}, "made": {"Si–N": 3, "Si–H": 1, "N–H": 1}}, "neighbours_Å": "N 2.11, N 2.29, H 2.31, N 2.42, N 2.46, N 2.49, H 2.65, N 2.92", "guest's_Bader_charge_e": 2.02, "cell's_moment_μB": 1.0, "guest's_Hirshfeld_moment_μB": 0.66, "highest_filled_level": {"over_the_film's_valence_edge_eV": 1.96, "share_on_the_guest": 0.55}, "lowest_empty_level": {"over_the_film's_valence_edge_eV": 3.02, "share_on_the_guest": 0.53}, "atoms_within_3.6_Å_of_the_guest_xyz": "N 0.74 1.78 0.87; N 1.89 -0.72 1.08; H 0.24 0.50 -2.24; N 1.33 -1.47 -1.39; N -1.42 1.97 -0.42; N -0.48 -1.38 2.02; H -1.70 0.01 -2.03; N -2.45 0.41 1.54; Si -0.12 2.92 0.01; H 0.93 -2.38 -1.58; H 1.45 2.12 -1.56; Si 2.62 -1.46 -0.21; Si 1.31 -0.40 -2.75; Si 1.28 -1.54 2.39; N -2.40 -2.02 0.05; Si -1.44 -0.09 2.88; Si -1.32 -2.74 1.31; Si -2.46 2.03 0.94; N 1.06 3.05 -1.35; Si 2.01 2.38 1.75; N -0.32 1.14 3.39"}, "cell 4": {"from_its_crystal_eV": -0.12, "charge_correction_in_that_eV": 0.29, "film's_bonds_changed": {"broken": {"Si–N": 3}, "made": {"Si–N": 2}}, "neighbours_Å": "H 1.99, N 2.08, H 2.23, N 2.37, N 2.47, N 2.60", "guest's_Bader_charge_e": 1.93, "cell's_moment_μB": 1.0, "guest's_Hirshfeld_moment_μB": 0.73, "highest_filled_level": {"over_the_film's_valence_edge_eV": 1.26, "share_on_the_guest": 0.56}, "lowest_empty_level": {"over_the_film's_valence_edge_eV": 2.19, "share_on_the_guest": 0.53}, "atoms_within_3.6_Å_of_the_guest_xyz": "H 0.17 -0.05 -1.99; N 1.97 0.68 0.15; H 1.26 -1.52 -1.03; N 0.94 -0.41 2.13; N -1.10 -2.05 0.83; N 0.38 2.30 -1.15; H -1.89 -2.08 0.18; Si 1.94 2.23 -0.40; Si -0.08 1.36 -2.68; Si 2.43 0.51 1.76; Si -0.27 0.36 3.21; N -1.88 -0.20 2.73; H -2.41 1.85 1.38; Si 1.28 -2.07 2.50; N 1.26 -3.09 1.14; H -0.33 1.81 3.04"}}}, "+2": {"mean_from_its_crystal_eV": {"r²SCAN": 0.27, "r²SCAN+rVV10": -0.02, "PBEsol": 0.22}, "mean_from_the_free_atom_eV": {"r²SCAN": -5.4, "r²SCAN+rVV10": -5.98, "PBEsol": -6.57, "HSE06": -5.61, "DD-PBE0": -5.66}, "r²SCAN_lowest_sites": {"cell 1": {"from_its_crystal_eV": 0.62, "charge_correction_in_that_eV": 1.06, "film's_bonds_changed": {"broken": {"N–H": 1}}, "neighbours_Å": "H 1.85, N 2.07, N 2.33, N 2.33, N 2.58, N 2.65, N 2.71, N 2.92, N 3.00", "guest's_Bader_charge_e": 2.37, "cell's_moment_μB": 0, "lowest_empty_level": {"over_the_film's_valence_edge_eV": 2.12, "share_on_the_guest": 0.57}, "atoms_within_3.6_Å_of_the_guest_xyz": "H 0.10 -0.41 -1.80; N -1.88 0.78 -0.37; N 0.01 -2.16 0.88; N 0.16 1.83 1.44; N 2.14 -1.34 -0.53; N -0.01 2.28 -1.36; N 2.23 1.52 -0.24; Si 0.94 2.65 0.07; H 1.96 -1.48 -1.52; N -1.35 -0.50 2.54; N 1.37 -0.52 2.62; Si 0.01 -1.59 2.58; Si -1.71 2.40 -0.85; Si 1.65 -2.60 0.49; Si 1.14 1.19 2.81; H -1.16 -1.39 -2.87"}, "cell 2": {"from_its_crystal_eV": 0.77, "charge_correction_in_that_eV": 1.05, "film's_bonds_changed": {"broken": {"N–H": 1}}, "neighbours_Å": "H 1.78, N 2.23, N 2.27, N 2.39, N 2.49, N 2.71, N 2.87, N 2.96", "guest's_Bader_charge_e": 2.35, "cell's_moment_μB": 0, "lowest_empty_level": {"over_the_film's_valence_edge_eV": 2.03, "share_on_the_guest": 0.61}, "atoms_within_3.6_Å_of_the_guest_xyz": "H -0.28 -1.26 -1.23; N 1.02 0.67 -1.87; N 0.66 2.17 0.19; N 1.86 -1.46 -0.33; N -2.23 -1.01 0.45; N -2.13 0.36 -1.64; H 2.53 -0.77 -0.67; N -2.26 1.52 0.89; N 2.17 0.50 1.95; Si 1.08 -2.29 -1.76; Si 1.37 2.32 -1.63; Si 1.54 2.13 1.76; H 2.94 0.51 1.26; Si -2.74 -1.24 -1.22; N -0.88 -2.03 2.39; H -1.89 0.55 -2.61; Si -2.62 1.80 -0.82; Si -2.98 0.11 1.61; Si 0.76 0.00 -3.44; Si -0.49 3.52 0.16"}, "cell 3": {"from_its_crystal_eV": -0.67, "charge_correction_in_that_eV": 1.05, "film's_bonds_changed": {"broken": {"Si–N": 3, "N–H": 2}, "made": {"Si–N": 3, "Si–H": 1, "N–H": 1}}, "neighbours_Å": "N 2.04, H 2.18, N 2.22, N 2.36, N 2.43, N 2.48, N 2.50, N 3.02", "guest's_Bader_charge_e": 2.38, "cell's_moment_μB": 0, "lowest_empty_level": {"over_the_film's_valence_edge_eV": 2.12, "share_on_the_guest": 0.55}, "atoms_within_3.6_Å_of_the_guest_xyz": "N 0.89 1.74 0.58; H -1.28 -0.03 -1.77; N 1.91 -0.72 0.87; N -0.35 -1.39 1.88; N 1.38 -1.24 -1.56; N -2.12 0.39 1.22; N -1.26 2.03 -0.72; H 0.87 -2.12 -1.70; Si 0.07 2.95 -0.26; H 0.36 0.57 -2.91; Si -1.29 -0.07 2.73; N -2.23 -2.04 -0.12; Si 1.42 -1.55 2.22; Si 2.72 -1.42 -0.41; Si -2.29 2.07 0.73; Si -1.17 -2.77 1.14; H 1.66 2.20 -1.87; Si -1.65 1.26 -2.63; N -0.14 1.14 3.17; Si 1.46 -0.36 -3.06; Si -3.27 -0.81 0.61; Si 2.16 2.36 1.53"}, "cell 4": {"from_its_crystal_eV": 0.37, "charge_correction_in_that_eV": 0.96, "film's_bonds_changed": {"broken": {"Si–N": 2, "N–H": 1}, "made": {"Si–N": 1, "Si–H": 1}}, "neighbours_Å": "N 2.01, N 2.11, N 2.18, N 2.35, N 2.35, N 2.52", "guest's_Bader_charge_e": 2.44, "cell's_moment_μB": 0, "lowest_empty_level": {"over_the_film's_valence_edge_eV": 2.31, "share_on_the_guest": 0.57}, "atoms_within_3.6_Å_of_the_guest_xyz": "N 1.56 1.24 0.23; N -0.74 1.04 1.68; N -0.40 -0.49 -2.09; N -0.30 1.96 -1.26; N -0.66 -2.20 0.51; N -2.43 0.62 -0.15; H -0.14 -2.26 1.40; H -0.19 1.45 2.42; Si 0.23 0.98 -2.70; Si 1.04 2.66 -0.50; Si -2.33 0.59 1.67; Si -1.96 2.19 -0.84; Si 0.25 -2.00 -2.54; N 1.88 -2.01 -1.82; Si -2.34 -2.22 1.04; Si 2.88 1.33 1.24; N -2.50 -1.04 2.21; N 1.94 0.65 -2.86; N 2.56 0.14 2.50"}}}, "+3": {"mean_from_its_crystal_eV": {"r²SCAN": 2.37, "r²SCAN+rVV10": 2.05, "PBEsol": 2.29}, "mean_from_the_free_atom_eV": {"r²SCAN": -3.3, "r²SCAN+rVV10": -3.9, "PBEsol": -4.49, "HSE06": -3.82, "DD-PBE0": -3.92}, "r²SCAN_lowest_sites": {"cell 1": {"from_its_crystal_eV": 3.29, "charge_correction_in_that_eV": 2.37, "film's_bonds_changed": "none", "neighbours_Å": "N 2.27, N 2.32, N 2.35, N 2.39, N 2.48, N 2.70, N 2.78, N 2.97", "guest's_Bader_charge_e": 2.02, "cell's_moment_μB": 1.0, "guest's_Hirshfeld_moment_μB": 0.72, "highest_filled_level": {"over_the_film's_valence_edge_eV": 0.09, "share_on_the_guest": 0.59}, "lowest_empty_level": {"over_the_film's_valence_edge_eV": 1.19, "share_on_the_guest": 0.64}, "atoms_within_3.6_Å_of_the_guest_xyz": "N -0.11 1.82 1.36; N -0.23 -2.17 0.79; N -2.14 0.71 -0.65; N 1.86 -1.35 -0.64; N 1.96 1.50 -0.31; H -1.96 0.27 -1.56; N -0.25 2.25 -1.47; Si 0.67 2.67 -0.01; N 1.12 -0.52 2.49; H 1.76 -1.58 -1.63; Si -0.25 -1.59 2.48; N -1.61 -0.50 2.44; Si 1.40 -2.63 0.40; Si 0.90 1.19 2.73; Si -1.95 2.44 -0.99; H 1.95 0.70 -2.85; H -1.42 -1.45 -2.95"}, "cell 2": {"from_its_crystal_eV": 1.88, "charge_correction_in_that_eV": 1.98, "film's_bonds_changed": {"broken": {"Si–N": 1}, "made": {"Si–N": 1}}, "neighbours_Å": "N 2.11, N 2.42, N 2.46, N 2.57, N 2.59, N 2.77", "guest's_Bader_charge_e": 2.05, "cell's_moment_μB": 1.0, "guest's_Hirshfeld_moment_μB": 0.79, "highest_filled_level": {"over_the_film's_valence_edge_eV": 0.22, "share_on_the_guest": 0.69}, "lowest_empty_level": {"over_the_film's_valence_edge_eV": 1.89, "share_on_the_guest": 0.7}, "atoms_within_3.6_Å_of_the_guest_xyz": "N 0.48 2.05 -0.22; N -2.15 -0.94 -0.56; N -0.78 -1.92 1.33; N 1.77 -1.34 -1.29; N 2.27 0.57 1.10; H 0.61 0.97 -2.44; N -2.28 1.57 -0.16; H 2.34 -0.55 -1.59; Si 1.66 2.24 1.03; H 2.96 0.57 0.33; Si -3.00 0.17 0.55; N -2.31 0.17 2.16; N 2.05 -2.14 1.42; Si -2.25 -2.45 0.32; Si -1.47 -1.19 2.78; N 1.40 0.89 -3.08; Si 0.57 -2.96 1.82; Si -0.36 3.46 -0.77"}, "cell 3": {"from_its_crystal_eV": 1.88, "charge_correction_in_that_eV": 2.12, "film's_bonds_changed": {"broken": {"Si–N": 1}, "made": {"Si–N": 2}}, "neighbours_Å": "N 2.19, N 2.38, N 2.45, N 2.47, N 2.54, N 2.56", "guest's_Bader_charge_e": 2.03, "cell's_moment_μB": 1.0, "guest's_Hirshfeld_moment_μB": 0.76, "highest_filled_level": {"over_the_film's_valence_edge_eV": 0.46, "share_on_the_guest": 0.68}, "lowest_empty_level": {"over_the_film's_valence_edge_eV": 1.72, "share_on_the_guest": 0.58}, "atoms_within_3.6_Å_of_the_guest_xyz": "N 1.89 -0.73 0.84; N -0.41 -1.43 1.86; N 0.46 2.17 1.04; N 1.35 -1.32 -1.59; N -1.39 2.00 -0.72; N -2.23 0.35 1.21; H -1.70 -0.02 -2.23; H 0.27 0.50 -2.75; H 0.82 -2.18 -1.72; Si -1.35 -0.15 2.70; Si 1.36 -1.60 2.17; Si -0.06 3.02 -0.36; Si 2.66 -1.48 -0.45; N -2.30 -2.06 -0.19; Si -1.24 -2.76 1.10; Si -2.47 2.00 0.73; Si -1.91 1.46 -2.31; Si 1.39 -0.37 -3.04; N -0.22 1.03 3.24; Si -3.35 -0.84 0.55; N 1.10 2.92 -1.61; Si 2.07 2.42 1.61"}, "cell 4": {"from_its_crystal_eV": 2.44, "charge_correction_in_that_eV": 2.35, "film's_bonds_changed": {"broken": {"Si–N": 3}, "made": {"Si–N": 2}}, "neighbours_Å": "H 1.89, N 2.04, H 2.16, N 2.26, N 2.28, N 2.30", "guest's_Bader_charge_e": 2.37, "cell's_moment_μB": 1.0, "guest's_Hirshfeld_moment_μB": 0.07, "highest_filled_level": {"over_the_film's_valence_edge_eV": -1.33, "share_on_the_guest": 0.04}, "lowest_empty_level": {"over_the_film's_valence_edge_eV": 0.23, "share_on_the_guest": 0.5}, "atoms_within_3.6_Å_of_the_guest_xyz": "H 0.93 -0.85 -1.41; N 1.52 1.35 0.14; H -0.43 0.69 -2.00; N 0.56 0.35 2.16; N -1.57 -1.42 0.85; N 0.83 -1.95 0.90; H -2.38 -1.41 0.21; H 1.77 -2.25 0.63; Si 0.92 -1.30 2.54; Si 2.07 1.25 1.76; Si -0.64 -2.90 0.60; Si 2.32 -1.16 -2.07; Si 1.61 2.92 -0.43; N 0.11 3.11 -1.28; Si -0.19 2.11 -2.64; Si -0.70 1.07 3.24; N -0.79 -3.23 -1.11; N -2.27 0.47 2.75"}}}, "+4": {"mean_from_its_crystal_eV": {"r²SCAN": 4.25, "r²SCAN+rVV10": 3.87, "PBEsol": 3.78}, "mean_from_the_free_atom_eV": {"r²SCAN": -1.42, "r²SCAN+rVV10": -2.09, "PBEsol": -3.01, "HSE06": -2.14, "DD-PBE0": -2.23}, "r²SCAN_lowest_sites": {"cell 1": {"from_its_crystal_eV": 5.05, "charge_correction_in_that_eV": 4.0, "film's_bonds_changed": {"broken": {"N–H": 1}, "made": {"N–H": 1}}, "neighbours_Å": "N 2.00, N 2.18, N 2.24, N 2.31, N 2.35, N 2.44, N 2.82", "guest's_Bader_charge_e": 2.39, "cell's_moment_μB": 0, "lowest_empty_level": {"over_the_film's_valence_edge_eV": 0.7, "share_on_the_guest": 0.56}, "atoms_within_3.6_Å_of_the_guest_xyz": "N 1.35 -0.65 1.32; N -2.12 0.16 -0.46; N 1.02 1.65 -1.13; N -0.23 2.05 1.04; N 1.59 -0.94 -1.44; N -0.84 -1.84 -1.36; H 1.84 1.68 -0.47; Si 2.51 -1.22 0.21; N -1.73 -0.24 2.21; H -1.18 -2.53 -0.69; Si -2.11 -0.79 -1.94; Si 1.73 0.58 -2.38; Si 0.09 3.05 -0.41; Si -1.75 1.61 1.98; Si -2.85 -0.86 0.91; Si 0.62 -2.25 -2.11; Si -2.57 1.88 -0.64; Si 1.49 -0.26 3.03; Si 1.23 2.41 2.10; N -1.49 0.13 -3.21; N -1.45 3.06 -1.10; N 0.73 1.25 3.28"}, "cell 2": {"from_its_crystal_eV": 4.04, "charge_correction_in_that_eV": 3.61, "film's_bonds_changed": {"broken": {"Si–N": 1}, "made": {"Si–N": 2}}, "neighbours_Å": "N 2.06, N 2.27, N 2.45, N 2.55, N 2.58, N 2.62", "guest's_Bader_charge_e": 2.48, "cell's_moment_μB": 0, "lowest_empty_level": {"over_the_film's_valence_edge_eV": 0.03, "share_on_the_guest": 0.7}, "atoms_within_3.6_Å_of_the_guest_xyz": "N 0.56 1.98 -0.11; N -1.96 -1.01 -0.50; N -0.60 -1.93 1.38; N 1.80 -1.36 -1.19; N -2.13 1.46 -0.08; N 2.27 0.47 1.22; H 0.52 1.14 -2.57; H 2.37 -0.56 -1.50; H 2.90 0.43 0.41; Si -2.91 0.04 0.65; Si 1.76 2.19 1.13; N -2.15 0.12 2.23; Si -2.08 -2.54 0.38; Si -1.30 -1.24 2.85; N -2.06 0.35 -2.69; N 1.43 0.89 -2.98; Si -2.41 1.77 -1.81; N 2.23 -2.24 1.51; Si -0.25 3.43 -0.70; Si -2.54 -1.23 -2.19"}, "cell 3": {"from_its_crystal_eV": 3.43, "charge_correction_in_that_eV": 3.71, "film's_bonds_changed": {"broken": {"Si–N": 2}, "made": {"Si–N": 2}}, "neighbours_Å": "N 2.10, N 2.11, N 2.31, N 2.40, N 2.53, N 2.58", "guest's_Bader_charge_e": 2.43, "cell's_moment_μB": 0, "lowest_empty_level": {"over_the_film's_valence_edge_eV": 0.49, "share_on_the_guest": 0.62}, "atoms_within_3.6_Å_of_the_guest_xyz": "N 0.59 1.90 0.69; N 1.82 -0.74 0.79; N -0.45 -1.42 1.77; N 1.25 -1.25 -1.63; N -2.25 0.34 1.12; N -1.43 1.99 -0.80; H 0.71 -2.11 -1.77; H -1.69 -0.02 -2.29; H 0.22 0.53 -2.90; Si 1.31 -1.62 2.13; Si -1.42 -0.16 2.63; Si -0.05 2.97 -0.49; Si 2.61 -1.48 -0.52; N -2.33 -2.07 -0.26; Si -1.29 -2.80 1.02; Si -2.49 2.00 0.65; N -0.26 1.04 3.09; Si -1.95 1.46 -2.39; Si 1.34 -0.35 -3.13; Si 2.03 2.37 1.46; Si -3.40 -0.86 0.48; N 1.08 2.94 -1.76"}, "cell 4": {"from_its_crystal_eV": 4.47, "charge_correction_in_that_eV": 3.83, "film's_bonds_changed": {"broken": {"N–H": 1}, "made": {"N–H": 1}}, "neighbours_Å": "N 2.06, N 2.29, N 2.31, N 2.32, N 2.54, N 2.95", "guest's_Bader_charge_e": 2.45, "cell's_moment_μB": 0, "lowest_empty_level": {"over_the_film's_valence_edge_eV": -0.22, "share_on_the_guest": 0.7}, "atoms_within_3.6_Å_of_the_guest_xyz": "N 0.92 1.41 -1.19; N -0.88 -1.44 -1.55; N 2.09 0.63 0.76; N -1.29 1.92 -0.15; N -2.52 -0.32 0.17; H -0.90 -0.81 -2.37; H -1.25 2.42 0.73; N -0.26 -2.89 0.52; Si -0.23 2.60 -1.42; Si 2.45 1.91 -0.54; Si -2.87 1.25 -0.52; Si -2.60 -1.52 -1.06; N 0.54 0.63 3.09; Si 1.71 1.55 2.26; N 1.26 -1.90 2.59; Si -2.85 -0.59 1.94; H 1.07 2.79 1.81; Si -0.25 -2.70 2.23; N -1.62 -1.66 2.65"}}}}, "doubts": ["Some of these results are doubtful; see the notes after them."], "notes_on_the_results": {"doubts": ["No lower charge than the stablest was tried.", "At charge 0 in cell 4, the guest binds to or undoes a flaw of the cell's own (N with 2 bonds, N with 4 bonds), which may hold some of the charge, and may be rarer in a real film."]}, "run_times": ["the guest's starting places, by geometry alone, 4 runs: 10 to 12 s each on 4 vCPUs (AMD EPYC 9755).", "relaxations with a learned potential, and not DFT, 40 runs (133 atoms): 4 to 29 s each on one shared H100.", "relaxations at each charge, in r²SCAN at the searches' cutoff, in our DFT code, 4 runs (133 atoms): 152 to 181 s each on one H100.", "relaxations at each charge, in r²SCAN at the searches' cutoff, in our DFT code, 9 runs (133 atoms): 176 to 1,358 s each on 4 vCPUs (AMD EPYC 9755).", "single points in r²SCAN, then r²SCAN+rVV10, then PBEsol, with the search for lower states, in our DFT code, 24 runs (132 to 133 atoms): 40 to 198 s each on 8 vCPUs (AMD EPYC, AMD EPYC 9755).", "single points in HSE06, then DD-PBE0, with the search for lower states, in our DFT code, 4 runs (132 atoms): 13 to 18 s each on one H200.", "relaxations of the film with the guest taken out, in r²SCAN at the searches' cutoff, in our DFT code, 6 runs (132 atoms): 201 to 601 s each on 4 vCPUs (AMD EPYC 9755).", "single points in r²SCAN, with the search for lower states, in our DFT code, 6 runs (132 atoms): 83 to 508 s each on 8 vCPUs (AMD EPYC 9755).", "single points in HSE06, then DD-PBE0, with the search for lower states, in our DFT code, 20 runs (133 atoms): 14 to 42 s each on one H100.", "the free atom in r²SCAN, in our DFT code (1 atoms): 1,480 s on 8 vCPUs (AMD EPYC 9755).", "the free atom in r²SCAN+rVV10, in our DFT code (1 atoms): 1,393 s on 8 vCPUs (AMD EPYC 9755).", "the free atom in PBEsol, in our DFT code (1 atoms): 1,204 s on 8 vCPUs (AMD EPYC 9755).", "the free atom in HSE06, in our DFT code (1 atoms): 2,988 s on 8 vCPUs (AMD EPYC 9755).", "the free atom in DD-PBE0, in our DFT code (1 atoms): 1,706 s on 8 vCPUs (AMD EPYC 9755).", "the guest's own crystal, relaxed in r²SCAN, in our DFT code (2 atoms): 22 s on 8 vCPUs (AMD EPYC 9755).", "the guest's own crystal, relaxed in r²SCAN+rVV10, in our DFT code (2 atoms): 23 s on 8 vCPUs (AMD EPYC 9755).", "the guest's own crystal, relaxed in PBEsol, in our DFT code (2 atoms): 19 s on 8 vCPUs (AMD EPYC 9755)."]}